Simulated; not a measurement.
{"step": "CH2CH* → CH2C* + H*", "face": "TiSi(210)", "about": "Part of a network of reactions for the thermal atomic layer deposition of TiSi on itself. The slab was cut from the crystal at rev-vdW-DF2's lattice (a = 6.520, b = 3.632, c = 4.994 Å), and is 8.2 Å thick, with its lowest 56% of atoms held and Si outermost. In rev-vdW-DF2 it had the lowest surface energy of 38 endings of 9 low-index faces that aren't polar, each in its smallest cell, at chemical potentials midway between those of the film's equilibria with its two neighbouring solids. In rev-vdW-DF2's tests of this slab with Cl, CO and an adatom, a finer k-mesh than the energies' moved an energy of adsorption by up to 0.005 eV (0.3%), a wider cell (where the site was the same) by 0.006 eV (0.4%), and more held layers by 0.03 eV (1.6%), where the percentages are of those energies' mean size.", "method": "Plane-wave PAW DFT in our DFT code. rev-vdW-DF2 made the structures and vibrations, from starts that learned potentials proposed, and r²SCAN+rVV10, optB88-vdW and RPBE are single points on those structures. optB88-vdW is close kin to rev-vdW-DF2, so their agreement shows little, and RPBE has no dispersion, so it binds large fragments too weakly. A star marks what is adsorbed. Each fragment is alone in its cell on a clean face, where a film that grows is crowded and rough. Energies are electronic, with no zero-point energy unless they say so. The slab is Ti32Si32, with its lowest 36 atoms held, in a cell of 0.97 nm² by 25 Å, with a dipole correction. Its k-mesh is 2×2 shifted for structures and 3×3 shifted for energies, which are extrapolated from a Gaussian smearing of 0.2 eV. Each energy had a search for lower electronic states. rev-vdW-DF2's also tested for a magnet, and the other methods have spin only where it found one. Wavenumbers are with the slab held still, so by the reduced mass the stretch of a bond to one of its atoms is too low, by up to about half where that atom is much the lighter. Reactants and products are each at their lowest found, and apart, from runs that aren't among those timed here. Atoms count as bonded within 1.22 times the sum of their covalent radii plus 0.1 Å, and hollows of different stacking aren't told apart.", "search": "The learned potential PET-MAD began 18 scans and 40 guesses with the bonds half made, and refined the lowest, which it also tried at 24 other places. Another learned potential climbed from 32 copies of the lowest tops. DFT tried 4 of the lowest paths, and a lower one may exist. Moves between sites and conformers are taken to be faster than the step. One calculator jumped between all these structures, which is the likely cause of any warning on its trajectory's energy.", "known_errors": ["Against 15 barriers of small molecules on Ru, Rh, Ir and NiAl, derived from measurements (three are those of functionals that match molecular beams, one of them RPBE), the mean absolute error was 0.41 eV (46% of the mean size) in rev-vdW-DF2, 0.50 (55%) in r²SCAN+rVV10, 0.35 (39%) in optB88-vdW and 0.16 (18%) in RPBE. On average rev-vdW-DF2 put the 7 from the gas 0.56 eV (77%) too low, the 5 splittings on the surface 0.29 eV (31%) too low and the 3 recombinations 0.28 eV (22%) too high. In rev-vdW-DF2, 29 differences between them of over 0.2 eV (0.87 on average) were 58% off, and 86% had the right sign. So rev-vdW-DF2 missed our pass mark (0.2 eV and 25%, with differences under 50% off and 85% right in sign). RPBE met it. Trends between faces are barely tested. No measured case had a halogen, a precursor or a large ligand, or was on Mo or a silicide.", "A random 162 steps were searched again on PET-MAD alone, about three times as hard and from another seed. In rev-vdW-DF2 its top was over 0.1 eV lower (about 14% of a typical barrier) in 24, and that much higher in 11. Only 10 of the lower ones were converged saddles that lead to the products, and those were at most 0.5 eV lower.", "As a test of the program alone, VASP made r²SCAN+rVV10 single points on the same structures for 1099 steps of smaller fragments without spin. Its barriers differed from our DFT code's by a mean 0.004 eV (0.6% of their mean size), and by at most 0.03."], "outcome": "The top is a saddle that was converged on DFT's forces, with a negative curvature along its mode. DFT relaxations from its two sides gave the structures before and after it. Those could stop at 0.05 eV/Å, so either may be a shelf and no true minimum.", "top_above_the_reactants_eV": {"rev-vdW-DF2": 0.85, "r²SCAN+rVV10": 0.94, "optB88-vdW": 0.88, "RPBE": 0.89, "range": "0.09 eV, 10% of their mean size (0.09 eV without RPBE)"}, "reaction_energy_eV": {"rev-vdW-DF2": 0.3, "r²SCAN+rVV10": 0.34, "optB88-vdW": 0.31, "RPBE": 0.37, "range": "0.07 eV, 21% of their mean size (0.04 eV without RPBE)", "signs": "agree"}, "rates": {"about": "By transition-state theory, at kT/h over the highest in free energy of the top and the two sides, with no tunnelling, diffusion or count of equivalent paths. Where two fragments meet, a constant is per site, and is to be multiplied by both coverages. The adsorbate's atoms vibrate harmonically on a rigid slab, with imaginary modes and those under 50 cm⁻¹ raised to that, which understates the entropy of what is loosely bound.", "°C": [200, 300, 400], "forward": {"rev-vdW-DF2_zero_point_change_to_the_top_eV": -0.14, "rev-vdW-DF2_prefactor_over_the_top_at_300_°C_per_s": "1.1e+13", "log10_rate_constant_per_s": {"rev-vdW-DF2": [5.4, 6.8, 7.8], "r²SCAN+rVV10": [4.4, 6.0, 7.1], "optB88-vdW": [5.1, 6.5, 7.6], "RPBE": [5.0, 6.4, 7.5], "range": [1.0, 0.8, 0.7], "range_without_RPBE": [1.0, 0.8, 0.7]}}, "backward": {"rev-vdW-DF2_zero_point_change_to_the_top_eV": -0.04, "rev-vdW-DF2_prefactor_over_the_top_at_300_°C_per_s": "1.0e+13", "log10_rate_constant_per_s": {"rev-vdW-DF2": [7.5, 8.6, 9.3], "r²SCAN+rVV10": [7.0, 8.1, 8.9], "optB88-vdW": [7.3, 8.4, 9.1], "RPBE": [7.9, 8.8, 9.5], "range": [0.9, 0.7, 0.6], "range_without_RPBE": [0.5, 0.5, 0.4]}}}, "in_rev-vdW-DF2": {"apart": {"CH2CH*": "C to 1 Si and 2 Ti; H to 1 Ti; C to 1 Ti", "CH2C*": "C to 1 Si and 2 Ti; C to 1 Ti", "H*": "H to 1 Si and 2 Ti"}, "along_the_path": {"before": {"eV_against_the_top_on_the_structures_mesh": -0.85, "parting_C1–H2_Å": 1.14, "bonded": "C to 1 Si and 2 Ti; H to 1 Ti; C to 1 Ti"}, "top": {"eV_against_the_top_on_the_structures_mesh": 0.0, "parting_C1–H2_Å": 1.73, "bonded": "C to 1 Si and 2 Ti; H to 1 Ti; C to 1 Ti"}, "after": {"eV_against_the_top_on_the_structures_mesh": -0.5, "parting_C1–H2_Å": 2.54, "bonded": "C to 1 Si and 2 Ti; H to 1 Si and 2 Ti; C to 1 Ti"}}, "at_the_top": {"bonds_to_the_slab_Å": {"C1–Si(s)": [1.89], "C1–Ti(s)": [2.14, 2.27], "H2–Ti(s)": [1.8], "C3–Ti(s)": [2.43]}, "own_bonds_Å": {"C1–C3": 1.39, "C3–H4": 1.1, "C3–H5": 1.1}, "bader_charge_e": -1.51, "bader_charges_e": {"C1": -1.15, "H2": -0.22, "C3": -0.19, "H4": 0.03, "H5": 0.03}, "work_function_eV": {"clean": 4.59, "with_it": 4.5}, "d_band_centre_of_the_bonded_atoms_when_clean_eV": 1.05, "largest_move_of_a_slab_atom_Å": 0.21, "wavenumbers_cm-1": "980i 193 200 331 395 481 544 596 818 1012 1303 1445 1482 2977 3051", "structure_Å": "C1 0.00 0.00 0.87; H2 1.64 -0.53 0.78; C3 -0.94 -0.22 1.86; H4 -1.30 0.59 2.51; H5 -1.15 -1.23 2.22; Ti(s) 0.90 -1.02 -0.78; Ti(s) -1.93 0.21 -0.31; Si(s) 0.23 1.69 0.06"}}, "run_times": ["a search for a fragment's poses with the learned potential PET-MAD (69 atoms): 147 s on 16 vCPUs (AMD EPYC).", "a search for a step's saddles with the learned potential PET-MAD (69 atoms): 550 s on 16 vCPUs (Intel Xeon).", "rev-vdW-DF2 search for a saddle and its ends in our DFT code, with the learned potential PET-MAD choosing the steps, 2 runs (69 atoms): 281 to 332 s each on 16 vCPUs (AMD EPYC, Intel Xeon).", "rev-vdW-DF2 relaxation of a slab in our DFT code (64 atoms): 52 s on 16 vCPUs (Intel Xeon).", "rev-vdW-DF2 single point on a slab in our DFT code, with a search for lower electronic states, 3 runs (64 to 69 atoms): 60 to 227 s each on 16 vCPUs (AMD EPYC, Intel Xeon).", "r²SCAN+rVV10 single point on a slab in our DFT code, with a search for lower electronic states, 2 runs (64 to 69 atoms): 240 to 346 s each on 16 vCPUs (AMD EPYC, Intel Xeon).", "optB88-vdW single point on a slab in our DFT code, with a search for lower electronic states, 2 runs (64 to 69 atoms): 37 to 72 s each on 16 vCPUs (AMD EPYC, Intel Xeon).", "RPBE single point on a slab in our DFT code, with a search for lower electronic states, 2 runs (64 to 69 atoms): 26 to 32 s each on 16 vCPUs (AMD EPYC, Intel Xeon).", "searches for saddles and their ends with a learned potential, and not DFT (69 atoms): 21 s on one shared H100.", "rev-vdW-DF2 force constants of an adsorbate by finite differences in our DFT code (69 atoms): 304 s on 16 vCPUs (AMD EPYC)."]}